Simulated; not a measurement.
{"material": "amorphous LaAlO₃", "nominal_atomic_percent": {"Al": 20.0, "La": 20.0, "O": 60.0}, "how_its_cells_were_made": "The learned potential PET-MAD-S 1.6 cooled 6 melts of about 100 atoms (starting temperature 3300 to 4000 K) at 72 to 88 K/ps, with its pressure corrected to DFT's, to 45% of their starting temperature, and then to 300 K in a few ps. VASP, in r²SCAN+rVV10 without spin, then relaxed each glass's atoms and volume at 0 K. Springs kept the hot anions from pairing. So fast a quench leaves more disorder than a real glass has, and the composition may really crystallise or unmix.", "cell": "Number 1 of 6. One cell's values scatter about the glass's.", "atoms_in_the_cell": {"Al": 20, "La": 20, "O": 60}, "structure": {"method": "A learned potential's quench, last relaxed in r²SCAN+rVV10 by our DFT code.", "cubic_cell_side_angstrom": 11.406, "positions_angstrom": {"Al": [[3.32, 2.14, 0.46], [4.61, 6.98, 4.7], [7.61, 1.35, 7.68], [1.22, 8.3, 0.72], [9.73, 3.24, 9.23], [8.48, 5.71, 9.98], [3.18, 0.59, 6.23], [10.97, 3.75, 3.94], [6.91, 11.16, 0.8], [6.52, 5.57, 1.03], [6.0, 4.45, 3.62], [10.11, 8.0, 6.81], [0.53, 10.27, 5.27], [3.08, 9.26, 4.21], [11.26, 6.98, 9.86], [3.69, 6.53, 1.94], [8.17, 3.1, 5.02], [3.0, 5.77, 7.07], [1.36, 10.18, 10.34], [7.93, 9.66, 8.16]], "La": [[6.39, 9.71, 5.62], [9.03, 11.23, 3.28], [0.65, 6.86, 3.84], [9.7, 0.45, 10.75], [1.69, 2.19, 9.17], [6.2, 3.01, 10.28], [8.18, 8.39, 11.38], [2.01, 8.65, 7.41], [4.86, 3.08, 6.92], [1.09, 0.76, 2.28], [8.61, 3.07, 1.62], [5.02, 1.1, 3.63], [8.27, 6.97, 3.96], [4.08, 9.85, 1.13], [11.21, 4.95, 6.94], [2.82, 3.82, 3.88], [6.15, 6.77, 7.73], [0.4, 4.43, 0.83], [3.44, 5.64, 10.19], [4.82, 10.96, 9.15]], "O": [[7.31, 6.98, 9.67], [3.95, 3.36, 10.76], [2.87, 7.67, 0.69], [6.03, 10.04, 11.15], [10.18, 4.69, 2.65], [1.37, 8.97, 4.38], [7.44, 6.88, 1.73], [9.89, 3.35, 5.24], [7.85, 11.11, 7.13], [1.99, 10.75, 6.15], [6.07, 10.95, 2.32], [0.46, 0.17, 9.88], [1.58, 2.4, 0.2], [3.96, 8.55, 5.59], [9.05, 4.74, 8.66], [0.07, 7.58, 1.77], [5.17, 3.25, 4.52], [8.43, 8.31, 7.14], [11.21, 11.29, 4.09], [1.65, 6.6, 6.37], [10.03, 3.18, 10.97], [1.05, 5.74, 10.29], [11.12, 9.39, 6.53], [3.9, 0.58, 11.25], [7.33, 1.38, 0.3], [8.52, 10.43, 1.05], [2.77, 9.84, 9.37], [1.6, 10.09, 0.73], [2.94, 1.96, 5.21], [4.24, 5.61, 5.86], [3.46, 2.15, 2.2], [4.84, 0.09, 5.81], [10.19, 6.84, 5.44], [7.33, 2.54, 6.44], [11.21, 3.07, 8.33], [3.36, 1.2, 7.88], [5.54, 4.62, 8.61], [8.74, 9.93, 9.66], [4.81, 5.73, 3.33], [3.32, 10.69, 3.23], [3.71, 7.88, 3.21], [6.15, 9.26, 8.05], [9.79, 6.6, 10.73], [7.57, 4.77, 11.2], [10.99, 7.17, 8.14], [10.22, 1.09, 1.62], [6.29, 7.34, 5.2], [0.56, 8.53, 10.43], [8.68, 1.86, 8.98], [2.61, 4.26, 7.87], [7.51, 4.68, 4.47], [4.89, 6.08, 0.64], [0.72, 2.89, 2.93], [3.66, 6.93, 8.26], [6.42, 4.06, 1.96], [0.77, 4.68, 4.81], [8.17, 9.28, 4.17], [7.92, 1.92, 3.68], [6.04, 1.51, 8.52], [2.26, 5.47, 2.18]]}}, "density": {"method": "The volume that VASP's r²SCAN+rVV10 gave after the learned potential's quench.", "known_error": "It was 4% from the measured density (root mean square) in 45 oxide glasses and dense films.", "g_per_cm3": 4.79}, "thermal_conductivity": {"method": "Calculated by the harmonic theory of Allen and Feldman, in r²SCAN+rVV10 without spin, by our plane-wave PAW DFT code. That relaxed the cell's atoms again at its volume, to 0.003 eV/Å, and found its force constants by perturbation theory, at 500 eV and Γ. They were interpolated to 4×4×4 wavevectors, with the long-ranged forces of the Born charges. A mode's diffusivity sums its couplings to the others by the heat flux, and we gave that sum's delta function a Gaussian's standard deviation of 1.1 meV, which is four spacings of the lower half of the modes. The modes have Bose–Einstein statistics, and the structure is frozen at every temperature. Anharmonicity, the long free paths of sound waves, any electrons' heat and a film's interfaces are left out.", "known_error": "It usually reads low, and it failed its check on films. For about 55 bulk oxide glasses at room temperature, it gave a median 0.8 of the measured value, and 0.65 to 1.1 for eight in ten. About a quarter of those were measured as diffusivities, which we multiplied by our own heat capacities. For 19 oxide and nitride films the median was 0.8 too, but that range was 0.5 to 1.6, and it predicted the changes between one laboratory's films no better than assuming none. In–Zn and In–Ga–Zn oxides read 0.45 to 0.75, and no oxide of Hf or Zr could be checked. Other temperatures are nearly unchecked, and the cold values can be much lower still, as Si₃N₄'s was at 100 K.", "at_300_k_w_per_m_k": 0.722, "along_x_y_and_z_at_300_k_w_per_m_k": [0.711, 0.722, 0.734], "by_temperature_w_per_m_k": {"100 K": 0.37, "150 K": 0.508, "200 K": 0.606, "250 K": 0.674, "300 K": 0.722, "400 K": 0.783, "500 K": 0.817, "600 K": 0.838}}, "dielectric_response": {"method": "Perturbation theory in r²SCAN+rVV10 by our DFT code, on a shifted 2×2×2 mesh, with the ions' part from the harmonic modes at Γ. One soft mode can dominate that part in a cell.", "known_error": "These weren't themselves checked against measurements. In 356 oxide cells both constants were a median 2% above those of a method in VASP, whose static constant erred by about 25% against measured oxides. That one was 1.6 to 1.8 times too high for five of nine films with much La or Zr, and only 0.4 to 0.6 of the four highest measured constants, those of Nb₂O₅, SrTa₂O₆, LaLuO₃ and a bismuth borate.", "electronic_dielectric_constant": 3.44, "static_dielectric_constant": 15.9, "mean_born_charges_e": {"Al": 2.61, "La": 3.96, "O": -2.19}}, "run_times": ["r²SCAN+rVV10 relaxation, perturbation theory with a field and Allen–Feldman sums in our DFT code (100 atoms): 609 s on 16 vCPUs (AMD EPYC)."]}